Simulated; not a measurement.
{"formula": "TlSe", "space_group": "I4/mcm", "property": "the elastic constants, and the bulk, shear and Young's moduli, in HSE06", "method": {"name": "small strains in HSE06, starting from the crystal as relaxed in HSE06", "program": "dft", "run_in": "HSE06", "as_run": ["The DFT code strained the relaxed crystal in HSE06. Its stresses are corrected for a coarse k-mesh by runs of r²SCAN."], "in_general": "The crystal is relaxed in HSE06, with D3 dispersion if its ground state is in HSE06+D3 or has layers, chains or molecules, and strained slightly along each independent direction, in its magnetic order. Each cell's atoms are relaxed on a coarse k-mesh, and r²SCAN's change of stress on a fine one corrects for that, except in magnetic, correlated or nearly gapless insulators. The moduli are Hill's means at 0 K. The DFT code relaxes the crystal and each strained cell's atoms, and gives the stresses. Our own scripts combine them and fit the constants."}, "notes": ["The DFT code strained the relaxed crystal in HSE06. Its stresses are corrected for a coarse k-mesh by runs of r²SCAN."], "structure": {"cell": {"a": 8.182, "c": 7.072}, "sites": [["Tl", "4a", 0, 0, 0.25], ["Tl", "4b", 0, 0.5, 0.25], ["Se", "8h", 0.1744, 0.6744, 0]], "relaxed_in": "HSE06", "starting_structure": "a measured one from the Crystallography Open Database"}, "values": {"bulk_modulus_in_HSE06_in_GPa": 23, "shear_modulus_in_HSE06_in_GPa": 11, "Young's_modulus_in_HSE06_in_GPa": 29}, "notes_on_the_results": {"notes": ["Elastic constants in GPa (atoms relaxed under strains of about 1%, x along a and y in the plane of a and b): C₁₁ = 36.2, C₁₂ = 14.1, C₁₃ = 11.4, C₃₃ = 68.1, C₄₄ = 8.4, C₆₆ = 10.0.", "A polycrystal, by Hill's mean: bulk modulus 23.1 GPa, shear modulus 11.4 GPa, Young's modulus 29.4 GPa, Poisson's ratio 0.29.", "Held at the hybrid's lattice and not its own, and with its atoms relaxed, r²SCAN gives a bulk modulus of 25.6 GPa and a shear modulus of 12.4 GPa."]}, "run_times": {"this_calculation": ["r²SCAN relaxation in a fixed cell for the elastic constants, 5 runs (8 atoms, 6×6×6 k-mesh): from 17 s to 71 s (both of those: 4 steps) on 16 vCPUs, summing to 3.8 min.", "HSE06 relaxation in a fixed cell for the elastic constants, 4 runs (8 atoms, 32 k-points): from 73 s to 2.4 min (both of those: 3 steps) on 16 vCPUs (AMD EPYC), summing to 7.6 min.", "r²SCAN single point for the elastic constants, 8 runs (8 atoms): from 4 s (32 k-points) to 13 s (6×6×6 k-mesh) on 4 vCPUs (AMD EPYC), summing to 60 s.", "Together these used 3.1 vCPU-hours."]}}